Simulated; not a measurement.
{"step": "Co(CO)3(NO)* → Co(CO)2(NO)* + CO*", "covered_by": "CO*, 4 in the cell, or 4.4 a nm²", "face": "CoAl(110)", "about": "Part of a network of reactions for the thermal atomic layer deposition of CoAl on itself. The slab was cut from the crystal at rev-vdW-DF2's lattice (a = 2.839 Å), and is 6.2 Å thick, with its lowest 50% of atoms held and Al and Co outermost. It's the face that NiAl and RhAl have lowest in rev-vdW-DF2, and its surface energy is 5% above that of CoAl's own lowest, (210), at the middle of the film's range of chemical potentials. In rev-vdW-DF2's tests of this slab with Cl, CO and an adatom, a finer k-mesh than the energies' moved an energy of adsorption by up to 0.02 eV (0.8%), a wider cell (where the site was the same) by 0.006 eV (0.3%), and more held layers by 0.04 eV (1.9%), where the percentages are of those energies' mean size. The clean slab has no moment in rev-vdW-DF2, but r²SCAN+rVV10 has a magnetic state that is 41 meV an atom lower, which isn't used.", "method": "Plane-wave PAW DFT in our DFT code. rev-vdW-DF2 made the structures and vibrations, from starts that learned potentials proposed, and r²SCAN+rVV10, optB88-vdW and RPBE are single points on those structures. optB88-vdW is close kin to rev-vdW-DF2, so their agreement shows little. RPBE has no dispersion, so it binds large fragments too weakly, to the slab and to each other. A star marks what is adsorbed. Energies are electronic, with no zero-point energy unless they say so. PET-MAD ran with D3 dispersion. The slab is Al32Co32, with its lowest 32 atoms held, in a cell of 0.91 nm² by 25 Å, with a dipole correction. Its k-mesh is 2×2 shifted for structures and 3×3 shifted for energies, which are extrapolated from a Gaussian smearing of 0.2 eV. Each energy had a search for lower electronic states. rev-vdW-DF2's also tested for a magnet, and the other methods have spin only where it found one. In a bond or a structure the slab's atoms are marked (s) and the layer's (l), and z is from the slab's highest atom under the layer alone. Atoms count as bonded within 1.22 times the sum of their covalent radii plus 0.1 Å, and hollows of different stacking aren't told apart. Wavenumbers are with the slab held still, so by the reduced mass the stretch of a bond to one of its atoms is too low, by up to about half where that atom is much the lighter. The layer is held still too, so the stretch of a heavy atom's bond to one of its light atoms can be several times too low. The layer's copies are spectators, and whatever the equation names is added to them. Every structure has that same count, which stay whole on the slab but are arranged anew, and its energy is taken against the layer alone, as its own search arranged it, which needn't be the lowest way. What is added can squeeze the spectators into the rest of a small cell, which can cost more than on a wide face at this coverage. Only a metal atom that is added, bare or in a complex, may bond to spectators, and not if one of its ligands is their like. Any other bond to one counts as another species, and so as another step. Whether such a layer would form, or last at a process's temperature, isn't tested here. Each reactant and product is at its lowest found, in a cell of its own with the whole layer. But Co(CO)3(NO)* was sought by landing the free molecule, so a lower form may lie behind a barrier. A path may pass through such a form, and the values still count from the given one.", "the_layer_alone_in_rev-vdW-DF2": {"copies_by_their_bonds": {"C to 1 Co": 4}}, "search": "The learned potential PET-MAD began 18 scans and 40 guesses with the bonds half made, tried tops in 64 further arrangements of the spectators, and refined the lowest. DFT tried 4 of its lowest paths, and a lower one may exist. Moves between sites, of the spectators too, are taken to be faster than the step.", "known_errors": ["Against 15 barriers of small molecules on Ru, Rh, Ir and NiAl, derived from measurements (three are those of functionals that match molecular beams, one of them RPBE), the mean absolute error was 0.41 eV (46% of the mean size) in rev-vdW-DF2, 0.50 (55%) in r²SCAN+rVV10, 0.35 (39%) in optB88-vdW and 0.16 (18%) in RPBE. On average rev-vdW-DF2 put the 7 from the gas 0.56 eV (77%) too low, the 5 splittings on the surface 0.29 eV (31%) too low and the 3 recombinations 0.28 eV (22%) too high. In rev-vdW-DF2, 29 differences between them of over 0.2 eV (0.87 on average) were 58% off, and 86% had the right sign. So rev-vdW-DF2 missed our pass mark (0.2 eV and 25%, with differences under 50% off and 85% right in sign). RPBE met it. Trends between faces are barely tested. No measured case had a halogen, a precursor or a large ligand, or was on Mo or a silicide.", "In all 26 whole reactions that were checked against tabulated enthalpies (of metal halides, carbonyls and RuO₄), all four methods put the way from the gaseous precursor to the film too far uphill, by a mean 1.6 to 1.9 eV a molecule (47% to 57% of the mean size). Their spread doesn't show this error, and how it's shared among the steps is unknown.", "That check is of clean faces. Among spectators only two values were checked, water's binding among O on Ru and CO's barrier to burning among O on Rh (with 0.44 of a layer, against the measured 0.5), and the mean absolute error was 0.18 eV (20% of the mean size) in rev-vdW-DF2, 0.33 (37%) in r²SCAN+rVV10, 0.18 (21%) in optB88-vdW and 0.27 (30%) in RPBE. These are too few for a pass.", "A lower arrangement may exist. A fragment that is no step's reactant has seldom had such a start.", "Of 161 random states and tops on covered faces, a search twice as long from another seed found one lower by over 0.1 eV for 29 (18%), by 1.12 eV at most, and only a higher one for 25. It found one for 1 of the 2 that had none.", "In 14 random cases with no spin in the narrower cells, VASP's r²SCAN+rVV10 gave the saddles' heights over their two ends within 0.008 eV of this program's on average (1.0% of their mean size), and 0.04 eV at worst."], "outcome": "In DFT a rough band between a minimum of the reactants and one of the products showed no saddle above both, so the top is the highest minimum on it.", "top_above_the_reactants_eV": {"covered": {"rev-vdW-DF2": 0.01, "r²SCAN+rVV10": 0.05, "optB88-vdW": 0.0, "RPBE": -0.1, "range": "0.15 eV, of values near zero (0.05 eV without RPBE)"}, "clean": {"optB88-vdW": 0.22, "RPBE": 0.0}}, "top_above_the_free_molecule_eV": {"covered": {"rev-vdW-DF2": -2.61, "r²SCAN+rVV10": -3.13, "optB88-vdW": -2.62, "RPBE": -0.63, "range": "2.50 eV, 111% of their mean size (0.52 eV without RPBE)", "signs": "agree"}, "clean": {"r²SCAN+rVV10": -3.12, "optB88-vdW": -2.65, "RPBE": -1.1}}, "rise_of_the_top_from_the_clean_face_eV": {"r²SCAN+rVV10": -0.01, "optB88-vdW": 0.03, "RPBE": 0.46, "signs": "too near zero to tell"}, "entrance": "PET-MAD pressed the molecule through the layer onto the slab and lifted it off in several ways, and DFT relaxed only the highest point of the lowest one or two, with the height of its centre held and springs that keep its bonds from stretching far, which can raise it. A point whose layer then moved by over 0.8 Å is passed over, so the easiest way in may be lower. It lay 5.1 Å from the slab, and at -0.15 eV against the free molecule in rev-vdW-DF2. So no clear barrier over the gas was seen, but the potential may hide one further in.", "rates": {"about": "By transition-state theory, at kT/h over the highest in free energy of the top and the two sides, with no tunnelling, diffusion or count of equivalent paths. Where two fragments meet, a constant is per site, and is to be multiplied by both coverages. The adsorbate's atoms vibrate harmonically on a rigid slab, with imaginary modes and those under 50 cm⁻¹ raised to that, which understates the entropy of what is loosely bound. They leave out the layer's own vibrations and the entropy of its arrangements. The products apart have no energy here, so no rise to them is counted.", "°C": [200, 300, 400], "forward": "In every method its free energy only falls, so it's at the theory's ceiling of kT/h, about 1e13 per s.", "from_the_gas": {"about": "Of an ideal gas that is trapped at every collision, and then either leaves or takes this step, on 15 sites a nm². It assumes a free way to where the path begins, which may be a ready hole in the layer, so the real chance may be orders of magnitude lower.", "collisions_per_site_and_s_at_10_Pa": [6100.0, 5600.0, 5100.0], "log10_chance_per_collision_if_the_way_in_is_free": {"rev-vdW-DF2": [0.0, 0.0, 0.0], "r²SCAN+rVV10": [0.0, 0.0, 0.0], "optB88-vdW": [0.0, 0.0, 0.0], "RPBE": [-1.5, -2.3, -2.9], "range": [1.5, 2.3, 2.9], "range_without_RPBE": [0.0, 0.0, 0.0]}}}, "in_rev-vdW-DF2": {"apart": {"Co(CO)3(NO)*": "Co to 2 Al and 2 Co; C to 1 Al and 1 Co; O to 1 Al (×2); N to 1 Al and 1 Co"}, "along_the_path": {"before": {"eV_against_the_top_on_the_structures_mesh": 0.0, "parting_Co1–C6_Å": 2.15, "bonded": "Co to 2 Al and 2 Co; C to 1 Co; N to 1 Al and 1 Co; O to 1 Al"}, "top": {"eV_against_the_top_on_the_structures_mesh": 0.0, "parting_Co1–C6_Å": 2.15, "bonded": "Co to 2 Al and 2 Co; C to 1 Co; N to 1 Al and 1 Co; O to 1 Al"}, "after": {"eV_against_the_top_on_the_structures_mesh": -0.05, "parting_Co1–C6_Å": 3.16, "bonded": "Co to 1 Al and 2 Co; C to 2 Al and 2 Co; N to 1 Al and 1 Co; O to 1 Al"}}, "at_the_top": {"bonds_to_the_slab_Å": {"Co1–Co(s)": [2.54, 2.6], "Co1–Al(s)": [2.79, 2.94], "C6–Co(s)": [1.78], "N8–Co(s)": [1.76], "N8–Al(s)": [2.37], "O9–Al(s)": [1.98]}, "own_bonds_Å": {"Co1–C2": 1.79, "C2–O3": 1.15, "Co1–C4": 1.78, "C4–O5": 1.15, "Co1–C6": 2.15, "C6–O7": 1.19, "Co1–N8": 1.77, "N8–O9": 1.28}, "bader_charge_e": -1.29, "bader_charges_e": {"Co1": 0.51, "C2": 0.88, "O3": -1.08, "C4": 0.99, "O5": -1.07, "C6": 0.64, "O7": -1.1, "N8": -0.37, "O9": -0.67}, "work_function_eV": {"the_layer_alone": 5.67, "with_it": 5.79}, "wavenumbers_cm-1": "40 47 67 74 93 105 132 151 163 203 266 338 349 354 403 424 429 450 486 493 519 529 710 1235 1772 1989 2053", "to_the_nearest_spectators_Å": ["O9–C(l) 2.76", "O9–C(l) 2.84", "O9–C(l) 3.03"], "structure_Å": "Co1 0.00 0.00 2.07; C2 -1.08 1.11 2.98; O3 -1.49 1.91 3.70; C4 0.62 -0.90 3.47; O5 1.02 -1.43 4.41; C6 -1.37 -1.62 1.72; O7 -1.96 -2.16 2.60; N8 1.51 0.76 1.55; O9 2.72 0.90 1.96; Al(s) -1.61 1.08 0.07; Al(s) 1.61 -1.29 -0.03; Co(s) 0.84 1.14 -0.03; Co(s) -0.90 -1.34 0.03; Al(s) 3.36 1.11 0.10; C(l) 4.16 -1.44 1.70; C(l) 2.52 3.72 1.66; C(l) 5.71 1.27 1.71"}}, "notes": ["Where a top lies below the reactants or the products, the barrier is only the rise to the higher of those."], "doubts": ["Some of these results are doubtful; see the notes after them."], "notes_on_the_results": {"doubts": ["In rev-vdW-DF2 3 of 6 starts of Co(CO)3(NO)* on the clean face didn't stay as they were. The lowest of those became CoN(CO)3* + O*, 1.91 eV below the given state, which may be short-lived.", "The layer alone had the program's warning on its electronic state: unconfirmed nonmagnetic state."]}, "run_times": ["a search for a fragment's layers with the learned potential PET-MAD (92 atoms): 2,304 s on 16 vCPUs (AMD EPYC).", "anneals by molecular dynamics, and relaxations with a learned potential, and not DFT (72 atoms): 112 s on one shared H100.", "relaxations with a learned potential, and not DFT (72 atoms): 2 s on one shared H100.", "rev-vdW-DF2 relaxation of a slab in our DFT code, 4 runs (72 atoms): 60 to 87 s each on 16 vCPUs (AMD EPYC).", "rev-vdW-DF2 single point on a slab in our DFT code, with a search for lower electronic states, 4 runs (72 to 81 atoms): 18 to 1,048 s each on 16 vCPUs (AMD EPYC, Intel Xeon).", "a search for a fragment's poses with the learned potential PET-MAD (73 atoms): 1,857 s on 16 vCPUs (AMD EPYC).", "a search for a step's saddles with the learned potential PET-MAD, 2 runs (73 to 81 atoms): 1,135 to 1,456 s each on 16 vCPUs (AMD EPYC).", "a search for a fragment's poses among spectators with the learned potential PET-MAD (81 atoms): 744 s on 16 vCPUs (Intel Xeon).", "rev-vdW-DF2 search for a saddle and its ends in our DFT code, with the learned potential PET-MAD choosing the steps (81 atoms): 1,245 s on 16 vCPUs (AMD EPYC).", "r²SCAN+rVV10 single point on a slab in our DFT code, with a search for lower electronic states, 2 runs (72 to 81 atoms): 107 to 183 s each on 16 vCPUs (AMD EPYC, Intel Xeon).", "optB88-vdW single point on a slab in our DFT code, with a search for lower electronic states, 2 runs (72 to 81 atoms): 36 to 121 s each on 16 vCPUs (AMD EPYC, Intel Xeon).", "RPBE single point on a slab in our DFT code, with a search for lower electronic states, 2 runs (72 to 81 atoms): 20 to 36 s each on 16 vCPUs (AMD EPYC).", "rev-vdW-DF2 force constants of an adsorbate by finite differences in our DFT code, 2 runs (81 atoms): 344 to 499 s each on 16 vCPUs (AMD EPYC, Intel Xeon)."]}